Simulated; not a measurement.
{"material": "TiN(001) on RhSi(001) (FeSi structure)", "family": "metal films on silicides and a germanide", "design": {"metal": "TiN(001)", "substrate": "RhSi(001)"}, "interface": "TiN(001) on RhSi(001) (FeSi structure)", "metal_structure": "rock salt", "model": "A clean film on a clean face, at 0 K. It is strained to a common cell with at least six of its atoms to a layer, and never to a smaller one or a multiple of that, even where the two lattices match, so it usually meets the face at many different sites. The work of adhesion is the work to part them, or twice the metal's surface energy if that is less. The contact angle follows from it by the Young–Dupré equation.", "method": "r²SCAN+rVV10 with PAW at 450 eV, in the DFT code. The learned potential PET-MAD searched for the face's reconstruction and the film's placing, and DFT relaxed the lowest that it found, with the ceramic's lower half held and the film's outer layers rigid. There is no dipole correction. Each material's crystal and surface energy, and an insulator's band edges, were calculated once beforehand, and aren't among this design's timed runs.", "check_against_measurements": {"summary": "No measurement of wetting was found for these crystals, so the values are unchecked. On insulating oxides and halides, the same method's changes were 0.73 J/m² off, against 0.84 for predicting none.", "properties": {}}, "warnings": ["The film is perfectly ordered, and none of its elements is let gather at a face. Its contact angle is only formal."], "caution": "Some of these results are doubtful; see the notes after them.", "work_of_adhesion_J_per_m2": 1.76, "work_to_part_J_per_m2": 1.76, "work_to_part_before_sides_relax_J_per_m2": 2.52, "work_to_part_by_PET_MAD_J_per_m2": 0.98, "given_back_as_sides_relax_J_per_m2": {"film": 0.51, "ceramic": 0.25}, "contact_angle_degrees": 91, "metal_surface_energy_J_per_m2": 1.78, "ceramic_surface_energy_mean_of_both_faces_J_per_m2": 1.84, "first_layer_above_highest_ceramic_atom_angstrom": 2.11, "first_layer_to_nearest_ceramic_atom": {"N–Rh": {"least_angstrom": 2.14, "mean_angstrom": 3.08, "film_atoms": 5, "film_atoms_near_the_least": 1, "near_means_within_angstrom": 0.35}, "N–Si": {"least_angstrom": 2.06, "mean_angstrom": 3.05, "film_atoms": 5, "film_atoms_near_the_least": 1, "near_means_within_angstrom": 0.35}, "Ti–Rh": {"least_angstrom": 2.46, "mean_angstrom": 2.86, "film_atoms": 5, "film_atoms_near_the_least": 1, "near_means_within_angstrom": 0.35}, "Ti–Si": {"least_angstrom": 2.54, "mean_angstrom": 2.91, "film_atoms": 5, "film_atoms_near_the_least": 1, "near_means_within_angstrom": 0.35}}, "in_the_top_angstrom_of_a_cell_of_the_bare_face": "2 Rh and 2 Si", "area_angstrom2": 43.7, "film_principal_strains": [-0.0109, -0.0109], "angle_as_laid_between_film_shortest_in_plane_bond_and_face_shortest_repeat_degrees": 26.6, "k_mesh": [4, 4, 1], "crystals": ["RhSi is indexed in P213, with a = 4.672 Å, as DFT relaxed it. It started from the Materials Project's entry mp-1483, which PET-MAD relaxed first."], "structure_relaxed_by_PET_MAD": {"cell_angstrom": [[4.672, 4.672, 0.0], [-4.672, 4.672, 0.0], [0.0, 0.0, 27.508]], "elements": ["Rh", "Rh", "Si", "Si", "Si", "Si", "Rh", "Rh", "Rh", "Rh", "Si", "Si", "Si", "Si", "Rh", "Rh", "Rh", "Rh", "Si", "Si", "Si", "Si", "Rh", "Rh", "Rh", "Rh", "Si", "Si", "Si", "Si", "Rh", "Rh", "Ti", "Ti", "Ti", "Ti", "Ti", "N", "N", "N", "N", "N", "Ti", "Ti", "Ti", "Ti", "Ti", "N", "N", "N", "N", "N", "Ti", "Ti", "Ti", "Ti", "Ti", "N", "N", "N", "N", "N", "Ti", "Ti", "Ti", "Ti", "Ti", "N", "N", "N", "N", "N"], "positions_angstrom": [[-3.872, 5.392, 5.5], [0.8, 5.392, 5.5], [1.581, 2.99, 5.532], [1.581, 7.663, 5.532], [-1.546, 5.428, 6.176], [3.127, 5.428, 6.176], [-0.74, 7.736, 6.316], [-0.74, 3.064, 6.316], [1.633, 3.95, 7.76], [-3.04, 3.95, 7.76], [0.742, 1.603, 7.733], [0.742, 6.275, 7.733], [3.935, 3.935, 8.598], [-0.737, 3.935, 8.598], [-1.622, 6.295, 8.622], [-1.622, 1.622, 8.622], [0.731, 0.725, 10.074], [0.696, 5.416, 10.077], [1.571, 3.09, 10.098], [-3.054, 3.075, 10.106], [-1.601, 5.351, 10.882], [3.036, 5.441, 10.993], [-0.742, 7.788, 10.878], [-0.706, 3.007, 11.007], [1.545, 4.033, 12.445], [-3.021, 3.935, 12.426], [0.732, 1.599, 12.504], [0.765, 6.303, 12.558], [3.961, 3.964, 13.068], [-0.74, 4.112, 13.498], [-1.608, 6.343, 13.069], [-1.526, 1.61, 13.466], [0.422, 11.712, 15.568], [-0.577, 8.951, 15.688], [3.182, 10.827, 15.619], [-2.52, 12.676, 15.645], [1.325, 14.53, 15.618], [1.288, 9.865, 15.696], [0.369, 7.065, 15.707], [-0.57, 13.601, 15.501], [-1.509, 10.809, 15.646], [2.228, 12.677, 15.715], [2.223, 12.668, 17.786], [1.294, 9.88, 17.78], [0.368, 7.057, 17.786], [-0.574, 13.6, 17.741], [-1.515, 10.809, 17.795], [0.352, 11.74, 17.704], [-0.576, 8.935, 17.758], [3.17, 10.796, 17.732], [-2.436, 12.673, 17.73], [1.294, 14.535, 17.718], [0.361, 11.736, 19.895], [-0.574, 8.933, 19.895], [3.164, 10.802, 19.895], [-2.443, 12.671, 19.895], [1.295, 14.54, 19.895], [1.295, 9.868, 19.896], [0.361, 7.064, 19.896], [-0.574, 13.605, 19.896], [-1.508, 10.802, 19.896], [2.23, 12.671, 19.896], [2.23, 12.671, 22.008], [1.295, 9.867, 22.008], [0.361, 7.064, 22.008], [-0.574, 13.605, 22.008], [-1.508, 10.802, 22.008], [0.361, 11.736, 22.008], [-0.574, 8.933, 22.008], [3.164, 10.802, 22.008], [-2.443, 12.671, 22.008], [1.295, 14.54, 22.008]]}, "structure_relaxed_by_DFT": {"cell_angstrom": [[4.672, 4.672, 0.0], [-4.672, 4.672, 0.0], [0.0, 0.0, 27.508]], "elements": ["Rh", "Rh", "Si", "Si", "Si", "Si", "Rh", "Rh", "Rh", "Rh", "Si", "Si", "Si", "Si", "Rh", "Rh", "Rh", "Rh", "Si", "Si", "Si", "Si", "Rh", "Rh", "Rh", "Rh", "Si", "Si", "Si", "Si", "Rh", "Rh", "Ti", "Ti", "Ti", "Ti", "Ti", "N", "N", "N", "N", "N", "Ti", "Ti", "Ti", "Ti", "Ti", "N", "N", "N", "N", "N", "Ti", "Ti", "Ti", "Ti", "Ti", "N", "N", "N", "N", "N", "Ti", "Ti", "Ti", "Ti", "Ti", "N", "N", "N", "N", "N"], "positions_angstrom": [[-3.872, 5.392, 5.5], [0.8, 5.392, 5.5], [1.581, 2.99, 5.532], [1.581, 7.663, 5.532], [-1.546, 5.428, 6.176], [3.127, 5.428, 6.176], [-0.74, 7.736, 6.316], [-0.74, 3.064, 6.316], [1.633, 3.95, 7.76], [-3.04, 3.95, 7.76], [0.742, 1.603, 7.733], [0.742, 6.275, 7.733], [3.935, 3.935, 8.598], [-0.737, 3.935, 8.598], [-1.622, 6.295, 8.622], [-1.622, 1.622, 8.622], [0.73, 0.719, 10.066], [0.709, 5.412, 10.067], [1.583, 3.084, 10.121], [-3.05, 3.062, 10.108], [-1.585, 5.349, 10.87], [3.065, 5.426, 10.978], [-0.727, 7.768, 10.871], [-0.697, 3.009, 11.008], [1.574, 4.046, 12.43], [-2.994, 3.944, 12.396], [0.739, 1.596, 12.508], [0.78, 6.307, 12.51], [4.015, 3.941, 13.092], [-0.717, 4.137, 13.406], [-1.609, 6.369, 13.064], [-1.485, 1.605, 13.474], [0.4, 11.749, 15.52], [-0.605, 8.992, 15.606], [3.164, 10.862, 15.514], [-2.527, 12.718, 15.553], [1.29, 14.558, 15.542], [1.265, 9.905, 15.658], [0.357, 7.088, 15.666], [-0.596, 13.625, 15.455], [-1.535, 10.847, 15.609], [2.216, 12.718, 15.685], [2.22, 12.694, 17.729], [1.281, 9.906, 17.722], [0.348, 7.096, 17.711], [-0.588, 13.631, 17.673], [-1.527, 10.83, 17.705], [0.341, 11.768, 17.649], [-0.588, 8.963, 17.704], [3.155, 10.825, 17.669], [-2.455, 12.702, 17.658], [1.278, 14.567, 17.659], [0.348, 11.761, 19.83], [-0.587, 8.958, 19.83], [3.151, 10.827, 19.83], [-2.456, 12.696, 19.83], [1.282, 14.565, 19.83], [1.282, 9.892, 19.83], [0.348, 7.089, 19.83], [-0.587, 13.63, 19.83], [-1.521, 10.827, 19.83], [2.217, 12.696, 19.83], [2.217, 12.696, 21.943], [1.282, 9.892, 21.943], [0.348, 7.089, 21.943], [-0.587, 13.63, 21.943], [-1.521, 10.827, 21.943], [0.348, 11.761, 21.943], [-0.587, 8.958, 21.943], [3.151, 10.827, 21.943], [-2.456, 12.696, 21.943], [1.282, 14.565, 21.943]]}, "notes_on_the_results": {"warnings": ["The ceramic's top, from which the height is taken, is at its highest Rh, and 0.29 Å above the bare face's. Of the atoms in its outer 1 Å, 1 of 4 Rh has risen by 0.30 Å, 1 of 4 Si has risen by 0.25 Å and 1 of 4 Rh has sunk by 0.12 Å. The rest have kept their heights within 0.1 Å."]}, "run_times": ["search of a film's placings with PET-MAD (72 atoms): 66 s on 16 vCPUs (AMD EPYC).", "r²SCAN+rVV10 relaxation of a slab, 5 runs (32 to 72 atoms): 42 to 246 s each on 16 vCPUs (AMD EPYC, Intel Xeon)."]}